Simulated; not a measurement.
{"formula": "ZrZnAl4", "space_group": "Cmmm", "property": "optical response and colour of a metal", "method": {"name": "r²SCAN", "program": "dft", "known_error": "In our tests on 21 metals, its reflectance near 633 nm missed the measured one by 4 percentage points in the median, but by 19 to 28 in copper, TiN and AuAl₂, and in an earlier test by 38 in VN."}, "notes": ["The spectrum is that of independent particles, without local fields or spin–orbit coupling. The free electrons' damping isn't calculated, but taken as 0.1 eV. The transitions between bands are smeared by 0.1 eV, and their lifetimes, which would smooth peaks and dips, are left out.", "A reflectance is a flat surface's at normal incidence, and the colour is that of its mirror reflection in daylight. They and ε are means over polarisations. The film is free-standing and has that mean ε, and the sunlight is AM1.5G. The sphere is far smaller than the wavelength, and a value for a range is a mean over photon energy.", "The lowest plasmon is taken as the first energy at which ε₁ rises through zero with an ε₂ under 2, or under 5 if that zero is sharp. The strongest peak of energy loss can lie far higher. Over 8 eV ε₁ often grazes zero, so the plasmon can be many eV wide, and another zero could have counted. Its energy hasn't been tested against measurement."], "values": {"unscreened_plasma_energy_of_free_electrons_eV": 4.38, "least_unscreened_plasma_energy_over_polarisations_eV": 3.55, "polarisation_of_plasmon_and_onset": "along a", "lowest_plasmon_eV": 15.94, "interband_onset_eV": null, "reflectance_percent": {"450 nm": 68, "550 nm": 65, "633 nm": 65, "650 nm": 65}, "permittivity_at_633_nm": {"ε1": -0.72, "ε2": 42}, "interband_ε2": {"0.5 eV": 52, "0.75 eV": 42, "1 eV": 40, "1.25 eV": 40, "1.5 eV": 45, "2 eV": 40, "3 eV": 21, "5 eV": 9.0}, "plasmonic_quality_−ε1/ε2_at_633_nm": 0.02, "colour_CIELAB": {"L*": 85, "a*": 0, "b*": -2, "C*": 2}, "sunlight_absorbed_by_an_opaque_piece_percent": 35, "daylight_through_a_10_nm_film_percent": 10, "width_of_hyperbolic_range_eV": 0.0, "absorption_of_a_small_sphere_in_water_um2_per_um3": {"400 to 700 nm": 7.9, "700 to 1350 nm": 3.0}, "mean_interband_ε2_from_800_to_2500_nm": 43}, "structure": {"cell": {"a": 4.096, "b": 12.276, "c": 3.977}, "sites": [["Zr", "2a", 0, 0, 0], ["Zn", "2c", 0.5, 0, 0.5], ["Al", "4i", 0, 0.3333, 0], ["Al", "4j", 0, 0.1708, 0.5]], "relaxed_in": "r²SCAN", "starting_structure": "a calculated one from the Alexandria database"}, "ground_state": {"method": "r²SCAN", "program": "dft", "energy_above_hull_meV_per_atom": 96, "magnetic_order": "none"}, "notes_on_the_results": {"notes": ["The free electrons' plasma energy is 4.38 eV (5.2 along a, 4.3 along b and 3.5 along c). The plasmon is given for light polarised along a, where the crystal conducts best. That polarisation's ε₁ first rises through zero at 1.03 eV, but with an ε₂ of 28 that is too damped to count as a plasmon. The lowest zero that is sharp, or has little loss, is the plasmon at 15.94 eV.", "Up to 8 eV, the mean ε₂ of the transitions between bands has a local peak of 47 at 1.7 eV. For light polarised along a, the ε₂ of the transitions between bands is already over 1 at 0.3 eV, the lowest energy that is looked at, so no onset is given. A clear window, in which it stays under 1 just above the plasmon, is looked for only where the plasmon lies under 5 eV.", "At 633 nm, by axis, ε is 6.2 + 44i along a, −12 + 45i along b and 3.4 + 35i along c. Depending on the polarisation, it reflects 64% along a, 70% along b and 61% along c, a contrast of 9 points.", "The absorption of a small sphere of it in water has no strong, clear peak between 0.5 and 5 eV, but rises to 45 μm² per μm³ by 5 eV. The sphere's plasmon needs ε₁ near −3.5 and a small ε₂.", "From 1.73 eV to 2.37 eV, ε₁ is negative for one polarisation and positive for another, and that is the widest of several such stretches. But to count as hyperbolic it has to be larger in size than ε₂ in both, and no such range is 0.05 eV wide. Within that stretch it comes nearest at 2.20 eV, where ε is −3.9 + 41i along a, −8.9 + 36i along b and 8.6 + 35i along c."]}, "run_times": {"this_property": ["r²SCAN single point with independent-particle optics (6 atoms, 576 k-points, 288-point k-mesh for the optics, 56 bands, k·p interpolation between the k-points): 68 s on 4 vCPUs (Intel Xeon)."]}}